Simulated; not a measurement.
{"formula": "CsH3P2O7·H2O", "space_group": "P-1", "property": "Bader charges", "method": {"name": "r²SCAN, with Bader's analysis of the density", "program": "our DFT code", "known_error": "In our tests on over 100 crystals, our DFT code's and VASP's mean charges of an element differed by 0.01 e in the median, and by about 0.3 e at most, in perchlorates, where our DFT code's match a calculation with all the electrons."}, "notes": ["Sites are numbered by element in the order of the structure's list, and are given only where an element's atoms differ by 0.05 e or more.", "A Bader charge is not an oxidation state: in a salt it's usually smaller, and in an alloy it also counts how the atoms share the space.", "Our own script averages the atoms' charges, and gives any maximum of the density on a bond between two like atoms of a non-metal or metalloid to those atoms.", "The remaining notes are on the crystal's structure and ground state.", "The gap in r²SCAN is typically 20 to 30% too narrow, by our tests."], "caution": "The crystal's structure or ground state is in some doubt; see the notes after the results.", "values": {"mean_charges_e": {"Cs": 0.93, "H": 0.65, "P": 3.87, "O": -1.49}, "charges_of_unlike_sites_e": {"H1": 0.68, "H2": 0.67, "H3": 0.68, "H4": 0.6, "H5": 0.61, "O1": -1.54, "O2": -1.48, "O3": -1.5, "O4": -1.54, "O5": -1.49, "O6": -1.23, "O7": -1.54, "O8": -1.61}, "mean_basin_volumes_Å3": {"Cs": 36.6, "H": 1.6, "P": 2.9, "O": 17.8}}, "structure": {"cell": {"a": 6.827, "b": 7.823, "c": 8.179, "alpha": 74.84, "beta": 69.09, "gamma": 88.64}, "sites": [["Cs", "2i", 0.1366, 0.3173, 0.1563], ["H", "2i", 0.1793, 0.7867, 0.1537], ["H", "2i", 0.2547, 0.0418, 0.5257], ["H", "2i", 0.2692, 0.5681, 0.4688], ["H", "2i", 0.3914, 0.7678, 0.8199], ["H", "2i", 0.4484, 0.6305, 0.7143], ["P", "2i", 0.2123, 0.2485, 0.6685], ["P", "2i", 0.3832, 0.8437, 0.2922], ["O", "2i", 0.024, 0.2974, 0.8067], ["O", "2i", 0.1657, 0.0627, 0.6469], ["O", "2i", 0.2404, 0.7002, 0.4613], ["O", "2i", 0.3086, 0.3813, 0.4857], ["O", "2i", 0.3274, 0.8459, 0.1247], ["O", "2i", 0.3531, 0.6464, 0.8294], ["O", "2i", 0.379, 0.0184, 0.3338], ["O", "2i", 0.3847, 0.2204, 0.7665]], "relaxed_in": "r²SCAN", "starting_structure": "a calculated one from the Materials Project"}, "ground_state": {"method": "r²SCAN", "program": "our DFT code", "energy_above_hull_meV_per_atom": 20, "magnetic_order": "none"}, "notes_on_the_results": {"notes": ["The remaining notes are on the crystal's structure and ground state.", "The crystal lies 20 meV per atom above another structure of this formula, one from the Materials Project in space group P2_1/c."]}, "run_times": {"this_property": ["Our DFT code, r²SCAN single point with Bader charges (32 atoms, 120 k-points): 28 s on 16 vCPUs (AMD EPYC)."]}}